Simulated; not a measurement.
{"formula": "BaSrMo2O6", "space_group": "I4/mmm", "property": "band gap", "method": {"name": "HSE06, without phonons or spin–orbit coupling", "program": "dft", "known_error": "In our one test on a magnet of a 4d or 5d metal HSE06's gap was about 2 eV wider than the measured one, and in 44 magnetic insulators of 3d metals it missed by 0.7 eV on average."}, "notes": ["Whether the gap is direct is judged in the zone of the magnetic cell, which is twice as large as the crystal's primitive cell and folds its bands.", "An atomic sphere holds only a third to three quarters of a 4d or 5d ion's spin.", "The remaining notes are on the crystal's structure and ground state.", "r²SCAN+U can choose the wrong magnetic order, or give one to a crystal that really has none.", "With a U, an order of the d orbitals can distort a crystal far more than it really does."], "caution": "Some of these results are doubtful; see the notes after them.", "structure": {"cell": {"a": 5.798, "c": 7.875}, "sites": [["Ba", "2a", 0, 0, 0], ["Sr", "2b", 0, 0, 0.5], ["Mo", "4d", 0, 0.5, 0.25], ["O", "4c", 0, 0.5, 0], ["O", "8f", 0.25, 0.25, 0.25]], "relaxed_in": "r²SCAN+U (U = 2.7 eV on Mo)", "starting_structure": "a calculated one from the Materials Project"}, "values": {"band_gap_eV": 1.0, "gap_type": "direct", "least_direct_gap_eV": 1.0, "sizes_of_the_largest_moments_within_atomic_spheres_μB": {"Mo": 0.94}}, "ground_state": {"method": "r²SCAN+U", "program": "dft", "energy_above_hull_meV_per_atom": 31, "band_gap_eV": 0.0, "magnetic_order": "antiferromagnetic", "kind_of_order_is_decided_in_this_method": false}, "notes_on_the_results": {"notes": ["Those differ slightly, which adds to the error of any difference between the runs, and can by itself fail a check.", "HSE06's state is the lower of two that were found with the d or f orbitals filled differently, by 14 meV per atom.", "HSE06 can hold up moments and open a false gap in a compound of a 4d or 5d metal that is really a metal, as many ruthenates and molybdates are.", "The structure was relaxed as a metal's, since r²SCAN+U leaves it no gap.", "The remaining notes are on the crystal's structure and ground state.", "The crystal's relaxation began in space group Fm-3m with 10 atoms in the primitive cell, and didn't keep that symmetry.", "The magnetic order is undecided, since a last start reached a state below the one that is given, and no other orders were tried there.", "Relaxed from bonds that are long and short in turn from ion to ion, which the starting structure's symmetry forbids, the crystal reaches a state with opposed spins that lies 99 meV per Mo below the state that is given, with a gap of about 0.9 eV. That shifts atoms by up to 0.04 Å, and the gain includes any tilts or other moves that come with it. So it would distort, and the values are the undistorted crystal's.", "The crystal comes out as a metal with its U, which suits insulators: a U favours moments, and an order of charges or orbitals that would open a gap can be missed."]}, "run_times": {"this_property": ["HSE06 single point with band energies (20 atoms, 64 k-points, bands at 6 k-points, spin-polarised): 15 min on 16 vCPUs (AMD EPYC).", "PBEsol+U single point, 3 runs (20 atoms, 8 k-points, spin-polarised): 13 to 19 s each on 4 vCPUs (AMD EPYC), summing to 46 s.", "PBEsol+U search for the lowest filling of the orbitals (20 atoms, 8 k-points, spin-polarised, light settings): 2.0 min on 4 vCPUs (AMD EPYC).", "PBEsol+U single point, 3 runs (20 atoms, 8 k-points, spin-polarised): 9 to 11 s each on 4 vCPUs (AMD EPYC), summing to 31 s.", "HSE06 single point with band energies, 2 runs (20 atoms, 64 k-points, spin-polarised): 56 s (bands at 8 k-points) and 61 s (bands at 6 k-points) on 32 vCPUs (AMD EPYC).", "Together these used 5.2 vCPU-hours."]}}